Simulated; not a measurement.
{"formula": "VPO4", "space_group": "Pnma", "property": "magnetic ground state among collinear orders", "method": {"name": "r²SCAN+U (U = 1 eV on V)", "program": "dft", "known_error": "On oxides and halides with a U in our tests, it told rightly whether a magnet has a net moment or is an antiferromagnet in 158 of 184, missed measured ordered moments by 0.3 μB on average, and gave an order to 10 of 11 that really have none. Its competing phases and elements may have used any of our builds. Put on one zero, their energies agreed within 0.13 meV per atom in nine of ten, but about one magnetic run in fifty ended in another state."}, "notes": ["The moments are spins alone, and a site's is that within a sphere whose radius is about 0.4 of its atom's shortest bond.", "In our tests on oxides, the gap in r²SCAN with a U missed measured ones by 0.5 eV on average, and was about as often too wide as too narrow."], "caution": "Some of these results are doubtful; see the notes after them.", "values": {"magnetic_order": "antiferromagnetic", "kind_of_order_is_decided_in_this_method": true, "net_moment_μB_per_formula_unit": 0.0, "site_moments_μB": {"V": [1.52, -1.52]}, "list_of_orders": [{"order": "the ground state's order (spins opposed in none of the V–V pairs at 3.80 Å, none at 4.87 Å and all at 5.44 Å)", "energy_meV_per_magnetic_atom": -1.9}, {"order": "parallel spins", "energy_meV_per_magnetic_atom": 0}, {"order": "spins opposed in half of the V–V pairs at 3.80 Å, none at 4.87 Å and 3/4 at 5.44 Å", "energy_meV_per_magnetic_atom": 2.3}, {"order": "spins opposed in half of the V–V pairs at 3.80 Å, none at 4.87 Å and half at 5.44 Å", "energy_meV_per_magnetic_atom": 2.8}, {"order": "spins opposed in all of the V–V pairs at 3.80 Å, none at 4.87 Å and half at 5.44 Å", "energy_meV_per_magnetic_atom": 7.8}]}, "structure": {"cell": {"a": 9.925, "b": 5.793, "c": 4.873}, "sites": [["V", "4c", 0.2321, 0.25, 0.0227], ["P", "4c", 0.4041, 0.25, 0.5899], ["O", "4c", 0.0538, 0.25, 0.8552], ["O", "4c", 0.3762, 0.25, 0.2855], ["O", "8d", 0.1692, 0.5451, 0.2396]], "relaxed_in": "r²SCAN+U (U = 1 eV on V)", "starting_structure": "a calculated one from the Alexandria database"}, "ground_state": {"method": "r²SCAN+U", "program": "dft", "energy_above_hull_meV_per_atom": 38}, "notes_on_the_results": {"notes": ["By their coarse meshes of k-points, the list's energies can be several meV off.", "The crystal lies 38 meV per atom above another structure of this formula, a measured one (COD 8103857) in space group Cmcm.", "Spins are parallel out to 4.87 Å, and opposed in all of the V–V pairs at 5.44 Å and in all at 5.63 Å. The spins form alternating (100) layers, 5.0 Å apart.", "This is the lowest state found from 14 collinear starts. The list's distances and energies, per V, are from rougher runs with fewer k-points, on the structure relaxed from parallel spins. With the full k-points, and relaxed only where that promised a gain, this state lies 1.9 meV per V below parallel spins. Relaxing this order promised next to no gain, so its structure is the one to which the parallel start relaxed. The list leaves out further states, from +3.1 up.", "The electrons with a U may settle in several states, and this is the lowest that a search found in this cell."]}}